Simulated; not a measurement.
{"film": "amorphous In–Ga–Zn oxide (In:Ga:Zn = 3:1:2)", "defect": "one H in an oxygen vacancy", "method": "Plane-wave PAW DFT in VASP 6.6.1, with the potentials In_d, Ga_d_GW, Zn, O and H, at 450 eV, in a periodic amorphous cell of about 72 metal atoms, made self-consistent at the one k-point (¼, ¼, ¼). Each run begins with a rough one in PBEsol, which in a charged cell gives a BRMIX warning, as it starts from neutral atoms. Every run is a single point at a structure that r²SCAN relaxed in our DFT code, in a cell that a learned potential had quenched. A defect's structure is a minimum from a search about one site. It needn't be the lowest there, nor its charge the stable one. The cell has one defect for about 100 O, and a uniform background cancels any charge. Its O are matched to the perfect film's by the least movement, which also names any vacant site, and a distance from the defect is from the nearest of that site and its H. r²SCAN and LAK are meta-GGAs, and HSE06 is a screened hybrid. A shift is a core electron's binding energy, as XPS sees it, less its element's mean in the perfect cell. An initial-state shift has no hole, and is that of the depth of r²SCAN's 1s level, for the metals too. A shift with the hole comes from the cost in total energy of taking an electron from one atom's O 1s, In 3d, Ga 2p or Zn 2p shell and out of the cell, while the valence electrons relax, without spin, and the atoms and the other core electrons are held. That cost less the 1s level's depth is set against its mean over eight O, or two atoms of that metal, drawn at random from the perfect cell, and the difference is added to the initial-state shift. A defect's cell is aligned with the perfect one on the levels of the half of the atoms that lie furthest from the defect. The atoms described are any hydroxyl's O, the nearest metal to any H on metal and, where electrons are trapped, the nearby metal or pair of metals whose spheres gain most s electrons in r²SCAN. Beside an H, those must also match the metals that hold the electrons in our DFT code. If that leaves no O or no metal, the most changed one is added, which is that within 4 Å whose 1s level the defect moves most, up or down. In, Ga and Zn count as bonded to O within 2.65, 2.35 and 2.5 Å, and to H within 2.45, 2.2 and 2.25, and H to O within 1.3.", "film's_making": "The film is modelled by 7 cubic, periodic and stoichiometric cells of 168 atoms, with no surface and no hydrogen of their own. A learned potential cooled each from a melt, at 10 K/ps from 1,900 to 700 K, at no pressure. 1 more of this film's cells was dropped for beginning to crystallise. r²SCAN relaxed the cells to zero pressure, though a cube keeps a shear stress of about 1 GPa, and aged them: it put a vacancy (neutral, and +2) or a proton at each O, or a hydride beside each metal atom, relaxed, undid that and relaxed again, and kept any form that was over 0.04 eV lower with no O–O or metal–metal bond. A wider search can still find lower ones. A sputtered or ALD film isn't made so, and its structure may differ.", "known_errors": "An initial-state shift can have the wrong sign beside a defect: in our first 450 or so defects, r²SCAN's hole added 0.4 to 1.0 eV at a hydroxyl, and took 0.3 to 1.0 eV from a metal with trapped electrons, 0.2 ± 0.1 from a hydride's metal and 0.1 ± 0.2 from an O beside a vacancy. Beside a charged defect that was alone, with no free carriers, the shifts would be roughly 0.2 eV higher for each positive charge and lower for each negative one, which can be 100% of them, and that isn't added. The few drawn atoms leave the zero of the shifts with a hole unsure by about 0.04 eV, or 8% of a shift of 0.5 eV. In five defects' cells, a cutoff of 600 eV or four k-points moved r²SCAN's shifts by at most 0.01 eV, or 2% of their mean size. Between gases, such shifts were within about 5% of those of PySCF with all electrons, though each metal had only two or three gases. No larger cell was tried, and no second code has repeated a film.", "lab_check": "Against hydroxyls' measured O 1s shifts in eight crystalline hydroxides and oxyhydroxides, r²SCAN's were 14% (0.16 eV) off on average, mostly too small, which passes our bar of 25%. LAK's and HSE06's were 12% off. In amorphous InGaZnO₄, ZnGa₂O₄ and ZnAl₂O₄, seven separations of O 1s from a metal's line, less the same in that metal's own oxide, were 92% (0.23 eV) off in r²SCAN, which misses that bar, though the sources themselves scatter by 0.1 to 0.3 eV. The shifts of metal–metal bonds in GaSe and InSe had the right sign and were 33% too small, but are too few for a test. No shift at a vacancy or a hydride was checked.", "series": "XPS shifts: single H atoms in oxygen vacancies in amorphous In–Ga–Zn oxide (In:Ga:Zn = 3:1:2)", "cell": {"name": "cell 6, site 90", "atoms_with_no_defect": "In36 Ga12 Zn24 O96", "side_Å": 12.86, "film's_density_g/cm³": 6.19}, "charge": "+1", "hydrogen_is": "H on metal", "metals_about_the_vacant_site_in_the_perfect_film": "In3", "atoms_within_4_Å_of_the_defect_or_described_below,_by_their_numbers_in_this_cell,_xyz_in_Å": "the vacant site: -0.43 0.11 -0.34; H 167: 0.00 0.00 0.00; In 9: 1.31 -1.14 -0.70; In 26: -0.26 2.06 0.30; O 150: -2.22 1.86 -0.34; In 2: -2.30 0.81 -2.06; O 132: -2.59 -1.29 -1.17; O 126: 0.68 2.41 -1.57; O 149: 2.86 0.30 -0.56; O 117: -0.79 0.58 -3.48; O 130: 1.53 2.44 1.42; O 78: 2.15 -2.34 0.75; O 102: 2.36 0.04 2.39; Zn 63: -1.44 -2.82 -1.61; O 111: 1.77 -0.69 -2.79; O 159: 0.49 -2.94 -1.58; Zn 65: 1.16 1.25 -3.19; Zn 57: 2.60 2.39 -0.75; Zn 66: 1.80 -1.86 2.59; O 161: -1.68 1.02 3.13; Ga 47: 3.58 0.48 1.08; Ga 40: -3.85 -1.56 0.17; O 140: -3.90 -0.25 1.52", "atoms": [{"line": "O 1s of atom 117", "is": "the most changed O within 4 Å", "neighbours_(and_how_many_O_each_metal_has)": "Ga at 1.88 Å (5 O), Zn at 2.08 Å (5 O), In at 2.09 Å (5 O), Zn at 2.19 Å (5 O)", "from_the_defect_Å": 3.2, "in_the_perfect_film": "Ga at 1.92 Å (5 O), Zn at 2.07 Å (4 O), In at 2.14 Å (5 O), Zn at 2.22 Å (5 O)", "moved_from_there_Å": 0.23, "initial-state_shift_in_r²SCAN_eV": 0.15, "of_which_the_change_from_the_perfect_film_eV": -0.25, "shift_with_the_hole_eV": {"r²SCAN": 0.16, "LAK": 0.16, "HSE06": 0.16}}, {"line": "In 3d of atom 9", "is": "the nearest metal to an H on metal", "neighbours": "O at 2.06, 2.12, 2.16 and 2.18 Å; H at 1.87 Å; nearest metal Zn at 3.08 Å", "from_the_defect_Å": 1.87, "in_the_perfect_film": "O at 2.08, 2.10, 2.12, 2.18 and 2.19 Å; nearest metal Zn at 3.04 Å", "moved_from_there_Å": 0.12, "initial-state_shift_in_r²SCAN_eV": 0.1, "of_which_the_change_from_the_perfect_film_eV": 0.24, "shift_with_the_hole_eV": {"r²SCAN": -0.08, "LAK": -0.11, "HSE06": -0.07}}], "other_atoms_within_4_Å": {"columns": "the atom (and its neighbours), its distance from the defect in Å, its initial-state shift in r²SCAN, and the change in that from the perfect film, in eV", "rows": ["In 26 (4 O and 1 H, was 5 O) 2.05 0.35 0.20", "O 150 (In2Zn, was In3Zn) 2.50 0.00 -0.06", "In 2 (5 O) 2.64 0.00 -0.17", "O 132 (InGaZn2) 2.71 0.66 0.01", "O 126 (In2Zn2) 2.83 -0.20 -0.01", "O 149 (In2GaZn) 2.93 -0.24 -0.05", "O 130 (In2Zn2) 3.21 -0.04 0.06", "O 78 (InGaZn) 3.26 -0.42 -0.13", "O 102 (GaZn3) 3.36 -0.36 -0.09", "Zn 63 (4 O) 3.36 0.38 0.09", "O 111 (In2Zn2) 3.37 -0.12 -0.05", "O 159 (In2Zn2) 3.37 0.36 0.00", "Zn 65 (5 O) 3.46 -0.12 -0.20", "Zn 57 (6 O) 3.61 -0.04 -0.11", "Zn 66 (4 O) 3.67 -0.45 -0.10", "O 161 (InGaZn) 3.70 0.17 -0.03", "Ga 47 (4 O) 3.77 -0.20 -0.09", "Ga 40 (4 O) 3.85 0.39 -0.02", "O 140 (InGa2) 3.96 0.54 -0.20"]}, "initial-state_shifts_in_r²SCAN_of_the_cell's_95_O": {"mean_change_from_the_perfect_film_of_the_12_within_4_Å_eV": -0.07, "greatest_eV": {"here": 0.91, "at_the_same_sites_in_the_perfect_film": 1.0}, "number_over_+0.8_eV": {"here": 2, "at_the_same_sites_in_the_perfect_film": 3}}, "rough_addition_to_the_shifts_beside_the_defect_if_it_were_alone,_with_no_background_or_free_carriers,_as_a_point_charge_in_the_film's_calculated_static_permittivity_eV": 0.19, "mean_seconds_for_one_hole_on_16_vCPUs,_with_the_last_two_starting_from_r²SCAN's_orbitals": {"the start in PBEsol": 156, "r²SCAN": 282, "LAK": 376, "HSE06": 1919}, "run_times": ["r²SCAN ground state, with core levels and field gradients, in VASP, 2 runs (168 atoms): 593 to 914 s each on 16 vCPUs (Intel Xeon).", "single points with a core hole in r²SCAN, then LAK, then HSE06, in VASP, 2 runs (168 atoms): 2,572 to 2,898 s each on 16 vCPUs (AMD EPYC, Intel Xeon).", "LAK ground state, with core levels and field gradients, in VASP (168 atoms): 972 s on 16 vCPUs (AMD EPYC).", "HSE06 ground state, with core levels and field gradients, in VASP (168 atoms): 3,190 s on 16 vCPUs (AMD EPYC)."]}